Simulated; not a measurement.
{"subject": "Diffusion of one Cr adatom on bare WC(0001), ending in W", "series": ["Adatoms on bare WC(0001), ending in W, in which the adatom changes", "Cr adatoms on bare faces of compounds and semiconductors, in which the substrate changes"], "substrate": "The cell has W₄₈C₃₆ and one adatom, in 10.07 × 10.07 Å at 120°, and is 24.0 Å high. The slab was cut from the bulk crystal, with 7 atomic layers, and W outermost on both sides. The lowest 3 are held at the bulk's places. Its lattice constants are r²SCAN+rVV10's. The clean slab was relaxed in each semilocal method, also from one random shake, which found nothing lower by over 0.02 eV.", "method": {"r²SCAN+rVV10": "Plane-wave PAW in the DFT code, with a cutoff of 510 eV (the middle of a smooth one), 3 × 3 k-points centred on Γ, Gaussian smearing of 0.15 eV extrapolated to zero, and a dipole correction. Spin is collinear, with a free moment. Each site and saddle is converged to 0.03 eV/Å on DFT's own forces, and each saddle's DFT curvature along its path is negative or nearly zero, unless a doubt says otherwise. Forces had an SCF tolerance of 1e-6 eV an atom, which is looser than the default. Each energy had the default, and the program's search for lower electronic states.", "rev-vdW-DF2": "Converged in the same way in the same cell, with a cutoff of 420 eV. Its points began at r²SCAN+rVV10's, and it had no search of its own for other sites or paths.", "RPBE": "Converged in the same way in the same cell, with a cutoff of 420 eV. Its points began at r²SCAN+rVV10's, and it had no search of its own for other sites or paths.", "search": "The learned potential PET-OMat-S v1.0.0, corrected to this case's 200 r²SCAN+rVV10 points, proposed the structures. From 6 unlike places it found 9 sites and traced 29 paths between sites. Exchange with the surface's atoms isn't covered. Every energy here is DFT's, but which sites a saddle joins, and the stability of each point in other directions, rest on that corrected potential.", "left_out": "The energies have no zero-point or thermal part, and no spin–orbit coupling. The cell is neutral, and the surface has no defects but those named."}, "known_errors": ["Against 87 measured barriers on flat faces, mostly of metals, r²SCAN+rVV10's median error is 26% (0.08 eV), more often too high than too low, which misses our mark of 20%. Between cases that share an adatom or a substrate and differ by over 0.1 eV, it has the right order in 169 of 186 pairs, with a mean error of 47% of the mean difference. The measurements have errors too, and those of different laboratories sometimes differ severalfold. Only 9 of them aren't on metals (Ge(001), Si(001), TiO2(110), graphene), and there the median error is 31% (0.09 eV), or 26% in PBEsol.", "Against 26 measured adsorption energies of metal atoms, nearly all on metals, r²SCAN+rVV10's median error is 26% (0.53 eV; always guessing the measured median gives 15%), and it binds too strongly in 21. That misses our mark of 10%.", "A harder search from other starts, begun on another potential, was made for 19 random cases of this sort (4 slower ones, on the less symmetric faces above all, had not ended, and may do worse). It changed 1 of 18 barriers by over 0.03 eV (+0.12 eV), and 3 more had a value in only one of the searches. Rearranged structures are only met by chance, and it met one over 0.1 eV below the usual search's lowest in 4 of those cases. In one its lowest site was 0.1 eV (3%) lower.", "Thicker or wider slabs of this sort weren't tried with an adatom."], "meanings": "An adsorption energy is from the clean slab and the free atom, and is negative where the atom binds. A barrier for hopping is the highest saddle on the lowest route that was found from the adatom's lowest site to a copy of it, less that site's energy. A structure counts as rearranged, and not as a site, if an atom of the slab has left its place, or if the adatom lies over 2 Å below where it would touch the slab from above (by covalent radii).", "energies_eV": {"adsorption energy": {"r²SCAN+rVV10": -2.9, "rev-vdW-DF2": -2.886, "RPBE": -2.413}}, "not_found": ["r²SCAN+rVV10 has no barrier for hopping in the easiest direction, as its search ended with no route whose site and highest saddle it had both matched to converged ones."], "agreement_between_methods": ["The adsorption energy spans 0.487 eV among these 3 methods, or 18% of their mean size.", "They agree on the sign of each energy that more than one of them gives."], "sites_and_saddles_in_r²SCAN+rVV10": {"lowest site": {"nearest_neighbours_A": "3 W at 2.75", "height_over_the_clean_slab's_outermost_atom_A": 2.16, "most_displaced_atom_of_the_slab": "W, by 0.03 Å", "adatom's_Bader_charge_e": 0.33, "adatom's_Hirshfeld_moment_muB": 4.34, "cell's_moment_muB": 4.68, "change_in_the_work_function_eV": -1.17, "atoms_around_the_adatom_A": "Cr 0.00 0.00 0.00; W -1.71 0.00 -2.15; W 0.86 1.48 -2.15; W 0.86 -1.48 -2.15; C 0.00 0.00 -3.50; W -1.68 2.90 -2.16; W -1.68 -2.90 -2.16; W 3.35 0.00 -2.16"}}, "clean_surface": {"work_function_eV": {"r²SCAN+rVV10": 5.18, "rev-vdW-DF2": 5.11, "RPBE": 4.81}, "top_layer's_d_band_centre_from_the_Fermi_level_eV": {"r²SCAN+rVV10": {"W": 0.45}}}, "free_atom": {"moment_muB": {"r²SCAN+rVV10": 6.0, "rev-vdW-DF2": 6.0, "RPBE": 6.0}}, "run_times": ["r²SCAN+rVV10 relaxation of a clean slab (84 atoms): 477 s on 16 vCPUs (Intel Xeon).", "search for sites and paths on the learned potential PET-OMat-S v1.0.0 (85 atoms): 67 s on 8 vCPUs (Intel Xeon).", "r²SCAN+rVV10 single points that steer the search in the DFT code, 6 runs (85 atoms): 12 to 33 s each on one H100.", "search for sites and paths on the learned potential PET-OMat-S v1.0.0, corrected to the DFT points so far, 7 runs (85 atoms): 314 to 12,333 s each on 8 vCPUs (AMD EPYC, Intel Xeon).", "r²SCAN+rVV10 points that settle a minimum, and its search for lower states, in the DFT code, 9 runs (85 atoms): 56 to 138 s each on one H100.", "r²SCAN+rVV10 points that settle a saddle, and its search for lower states, in the DFT code, 10 runs (85 atoms): 61 to 252 s each on one H100.", "search for sites and paths on the learned potential PET-OMat-S v1.0.0, corrected to the DFT points so far, 4 runs (85 atoms): 1,623 to 7,976 s each on 16 vCPUs (AMD EPYC).", "r²SCAN+rVV10 single point of a clean slab, with the search for lower states, in the DFT code (84 atoms): 702 s on 16 vCPUs (AMD EPYC 9755).", "r²SCAN+rVV10 states of a free atom in the DFT code (1 atoms): 31 s on 8 vCPUs (AMD EPYC).", "rev-vdW-DF2 relaxation of a clean slab, 2 runs (84 atoms): 36 to 369 s each on 16 vCPUs (AMD EPYC).", "rev-vdW-DF2 single point of a clean slab, with the search for lower states, in the DFT code (84 atoms): 295 s on 16 vCPUs (AMD EPYC).", "rev-vdW-DF2 states of a free atom in the DFT code (1 atoms): 19 s on 8 vCPUs (AMD EPYC).", "rev-vdW-DF2 points that settle a minimum, and its search for lower states, in the DFT code (85 atoms): 83 s on one H100.", "RPBE relaxation of a clean slab, 2 runs (84 atoms): 22 to 275 s each on 16 vCPUs (AMD EPYC).", "RPBE single point of a clean slab, with the search for lower states, in the DFT code (84 atoms): 259 s on 16 vCPUs (AMD EPYC).", "RPBE states of a free atom in the DFT code (1 atoms): 10 s on 8 vCPUs (AMD EPYC).", "RPBE points that settle a minimum, and its search for lower states, in the DFT code (85 atoms): 28 s on one H100."]}